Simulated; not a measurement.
{"formula": "MnSbSe2", "space_group": "P2_1/m", "property": "magnetic ground state among collinear orders", "method": {"name": "r²SCAN+rVV10", "program": "our DFT code", "known_error": "On metals of V to Ni other than oxides and halides in our tests, it told rightly whether a magnet has a net moment or is an antiferromagnet in 82 of 96, made strong magnets' net moments 14% too large on average, and gave moments to 13 of 22 that have no magnetic order. Its competing phases and elements may have used any of our builds. Put on one zero, their energies agreed within 0.13 meV per atom in nine of ten, but about one magnetic run in fifty ended in another state."}, "notes": ["The moments are spins alone, and a site's is that within a sphere whose radius is about 0.4 of its atom's shortest bond.", "A label such as Se1 counts that element's sites, in the structure's order.", "The values with spin–orbit coupling rest on a further run, with no atom moved and the spins started along c. All the others leave it out.", "Plain r²SCAN's moments in the antiferromagnetic metals that we tested were about right where the measured ones are large, but 1 to 2 μB too high where those are about 2 μB or less. Plain r²SCAN also gives moments, small or large, to many metals that have no magnetic order.", "Without a U, r²SCAN+rVV10 can turn an insulating sulfide or selenide with moments into a metal, as r²SCAN did GaV₄S₈ in our tests, though most such metals had no gap in HSE06 either."], "caution": "Some of these results are doubtful; see the notes after them.", "values": {"magnetic_order": "antiferromagnetic", "kind_of_order_is_decided_in_this_method": true, "net_moment_μB_per_formula_unit": 0.0, "site_moments_μB": {"Mn": [3.79, -3.79], "Sb": [0.03, -0.03], "Se1": [0.12, -0.12]}, "with_spin_orbit": {"sizes_of_spin_moments_μB": {"Mn": 3.79}}, "without_it_on_the_same_k_points": {"sizes_of_spin_moments_μB": {"Mn": 3.79}}, "list_of_orders": [{"order": "parallel spins", "energy_meV_per_magnetic_atom": 0}, {"order": "the ground state's order (spins opposed in all of the Mn–Mn pairs at 3.46 Å, none at 3.93 Å and all at 8.44 Å)", "energy_meV_per_magnetic_atom": 0.4}, {"order": "spins opposed in none of the Mn–Mn pairs at 3.46 Å, none at 3.93 Å and all at 8.44 Å", "energy_meV_per_magnetic_atom": 3.4}, {"order": "spins opposed in all of the Mn–Mn pairs at 3.46 Å, none at 3.93 Å and none at 8.44 Å", "energy_meV_per_magnetic_atom": 10.6}]}, "structure": {"cell": {"a": 6.181, "b": 3.885, "c": 8.464, "beta": 102.28}, "sites": [["Mn", "2e", 0.2146, 0.25, 0.4925], ["Sb", "2e", 0.3461, 0.25, 0.0359], ["Se", "2e", 0.5404, 0.25, 0.3466], ["Se", "2e", 0.9648, 0.25, 0.6849]], "relaxed_in": "r²SCAN+rVV10", "starting_structure": "a calculated one from the Alexandria database"}, "ground_state": {"method": "r²SCAN+rVV10", "program": "our DFT code", "energy_above_hull_meV_per_atom": 87}, "repeats": [{"of": "relaxation and ground state", "report": ["VASP relaxed MnSbSe₂ again in r²SCAN+rVV10, from our DFT code's structure but with its own starting spins, with VASP's own PAW files and energies of the elements. Our DFT code's values are in brackets.", "It has space group P2_1/m, with a = 6.179 Å (6.181 Å), b = 3.899 Å (3.885 Å), c = 8.469 Å (8.464 Å), β = 102.14° (102.28°), and no atom shifted by more than 0.005 Å within the cell.", "Formation energy: −0.499 eV per atom (−0.500).", "Volume: 24.93 Å³ per atom (24.83).", "Gap: 0.00 eV (0.00).", "Net moment: 0.00 μB per formula unit (0.00).", "Largest site moment: 3.80 μB (3.79).", "Magnetism: antiferromagnetic, with no net moment. Spins are opposed in all of the Mn–Mn pairs at 3.32 Å and in none at 3.90 Å. The spins form (1 0 −1) layers 2.4 to 3.0 Å apart, two up and two down. The moments within atomic spheres, whose radii are about 0.4 of each atom's shortest bond and so grow with it, are Mn ±3.80, Sb ±0.03, Se1 ±0.12 μB.", "This is the lowest state found from 14 collinear starts. On the structure relaxed from parallel spins, rougher runs with fewer k-points give the states these energies in meV per Mn, by the share of Mn–Mn pairs that are opposed: this order (all at 3.46 Å, none at 3.94 Å and all at 8.44 Å), 0.0; parallel, 0; none at 3.46 Å, none at 3.94 Å and all at 8.44 Å, +5.4; all at 3.46 Å, none at 3.94 Å and none at 8.44 Å, +9.3. With each relaxed and with the full k-points, this state lies 13.2 meV per Mn below parallel spins. The list leaves out further states, from +19.6 up.", "This order ends lower than in the list, after a relaxation that strains the crystal by up to 1.6% and shifts atoms by up to 0.07 Å."], "run_times": {"this_calculation": ["VASP, r²SCAN+rVV10 single point (8 atoms, 24 k-points, spin-polarised, light settings): 4.4 min on 4 vCPUs (AMD EPYC).", "VASP, r²SCAN+rVV10 single point, 24 runs (spin-polarised): from 3.1 min (8 atoms, 120 k-points, light settings) to 55 min (32 atoms, 36 k-points, light settings) on 16 vCPUs, summing to 6.4 h.", "The learned potential PET-OMat, finite-difference Hessian to precondition DFT's relaxation, 4 runs: from 9 s to 13 s (both of those: 8 atoms) on 4 vCPUs (AMD EPYC), summing to 42 s.", "VASP, r²SCAN+rVV10 relaxation (8 atoms, 96 k-points, spin-polarised, 4 steps): 13 min on 16 vCPUs (Intel Xeon).", "VASP, r²SCAN+rVV10 relaxation, 3 runs (spin-polarised): from 13 min (8 atoms, 240 k-points, 3 steps) to 34 min (16 atoms, 48 k-points, 5 steps) on 32 vCPUs (AMD EPYC), summing to 77 min.", "VASP, r²SCAN+rVV10 single point with band energies (16 atoms, 120 k-points, bands at 117 k-points, spin-polarised): 38 min on 32 vCPUs (Intel Xeon).", "Together these used 168 vCPU-hours."]}}], "notes_on_the_results": {"notes": ["By their coarse meshes of k-points, the list's energies can be several meV off.", "Spins are opposed in all of the Mn–Mn pairs at 3.31 Å and in none at 3.89 Å. The spins form (1 0 −1) layers 2.4 to 3.0 Å apart, two up and two down.", "This is the lowest state found from 14 collinear starts. The list's distances and energies, per Mn, are from rougher runs with fewer k-points, on the structure relaxed from parallel spins. With the two compared states relaxed and with the full k-points, this state lies 16.5 meV per Mn below parallel spins. The list leaves out further states, from +15.9 up.", "This order ends lower than in the list, after a relaxation that strains the crystal by up to 1.4% and shifts atoms by up to 0.07 Å."]}}